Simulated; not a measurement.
{"formula": "Ba4Ti11O26", "space_group": "P1", "property": "surface energy and band edges", "of": {"face": "(0 1 1)", "terminations": ["O, with Ba2O at 0.39 Å beneath it as cut", "O, with Ba2O2 at 0.71 Å beneath it as cut"]}, "method": {"name": "r²SCAN on a slab", "program": "dft"}, "notes": ["The cut parts a slightly buckled plane of atoms, and a face that ends in the whole plane can have very different values.", "The slab's two sides differ, so its energy and stress are their means, and any pair of numbers is in the order of the terminations.", "The slab is bare and stoichiometric. A learned potential (PET-OMat) chose its cut.", "The remaining notes are on the crystal's structure and ground state.", "In a wide-gap oxide of Ti, V, Nb, Ta, Mo or W, the gap in r²SCAN is typically 0 to 15% below the measured edge of absorption, by our tests."], "caution": "Some of these results are doubtful; see the notes after them.", "values": {"mean_surface_energy_J_per_m2": null, "ionisation_energy_eV": null, "electron_affinity_eV": null}, "structure": {"cell": {"a": 7.769, "b": 7.886, "c": 9.938, "alpha": 91.8, "beta": 113.01, "gamma": 104.22}, "sites": [["Ba", "1a", 0, 0, 0], ["Ba", "1a", 0.1627, 0.798, 0.4339], ["Ba", "1a", 0.5135, 0.9904, 0.0004], ["Ba", "1a", 0.6832, 0.7987, 0.4357], ["Ti", "1a", 0.041, 0.5591, 0.7904], ["Ti", "1a", 0.1557, 0.2394, 0.6748], ["Ti", "1a", 0.2349, 0.6603, 0.127], ["Ti", "1a", 0.3424, 0.4285, 0.4612], ["Ti", "1a", 0.3741, 0.3995, 0.0114], ["Ti", "1a", 0.4549, 0.1422, 0.3256], ["Ti", "1a", 0.5479, 0.5709, 0.7954], ["Ti", "1a", 0.6503, 0.2376, 0.6721], ["Ti", "1a", 0.843, 0.4253, 0.4583], ["Ti", "1a", 0.8507, 0.4028, 0.0109], ["Ti", "1a", 0.9528, 0.1406, 0.3227], ["O", "1a", 0.0328, 0.0519, 0.5282], ["O", "1a", 0.0934, 0.3872, 0.4763], ["O", "1a", 0.1059, 0.4229, 0.9874], ["O", "1a", 0.1617, 0.7554, 0.9326], ["O", "1a", 0.2218, 0.1618, 0.8493], ["O", "1a", 0.2239, 0.1773, 0.3409], ["O", "1a", 0.2826, 0.4999, 0.803], ["O", "1a", 0.3049, 0.5651, 0.3143], ["O", "1a", 0.3487, 0.9048, 0.2291], ["O", "1a", 0.3955, 0.2408, 0.1456], ["O", "1a", 0.4095, 0.3001, 0.6545], ["O", "1a", 0.4582, 0.6211, 0.115], ["O", "1a", 0.4684, 0.6308, 0.6014], ["O", "1a", 0.5314, 0.0482, 0.524], ["O", "1a", 0.5847, 0.3776, 0.4704], ["O", "1a", 0.5935, 0.4145, 0.9676], ["O", "1a", 0.6493, 0.78, 0.89], ["O", "1a", 0.7216, 0.1649, 0.8478], ["O", "1a", 0.7217, 0.1772, 0.3461], ["O", "1a", 0.7829, 0.4999, 0.8015], ["O", "1a", 0.812, 0.5632, 0.3306], ["O", "1a", 0.8547, 0.9266, 0.2346], ["O", "1a", 0.8853, 0.2496, 0.1446], ["O", "1a", 0.9158, 0.3058, 0.6661], ["O", "1a", 0.973, 0.6416, 0.6161], ["O", "1a", 0.982, 0.6253, 0.115]], "relaxed_in": "r²SCAN", "starting_structure": "a calculated one from the Materials Project", "slab": {"atoms": 123, "thickness_A": 16.3, "surface_cell": {"a": 7.77, "b": 12.88, "gamma": 81.3}}}, "ground_state": {"method": "r²SCAN", "program": "dft", "energy_above_hull_meV_per_atom": 35, "magnetic_order": "none"}, "notes_on_the_results": {"notes": ["As cut, the slab has an electric field inside, from a polar cut or from charge that passes between its sides, and it wasn't relaxed. Another termination of this face needn't have one. Such a field tilts a slab's levels, and makes its energy depend on its thickness. So its figures are unreliable, and none is given as a value.", "The cut breaks 16.2 Ba–O (2.67 to 3.22 Å) and 9.1 Ti–O (1.86 to 2.28 Å) bonds per nm², besides 1.0 Ba–O (3.25 Å) contacts, for the two new faces together.", "The remaining notes are on the crystal's structure and ground state.", "Another structure of this formula, one from the Materials Project in space group P1 too but with its atoms arranged differently, lies 12 meV per atom below the crystal."], "on_the_method": {"known_error": "None applies, since it gives no value."}}, "run_times": {"this_property": ["The learned potential PET-OMat, first guess at the structure, which DFT may not use (41 atoms): 20 s on 4 vCPUs (AMD EPYC).", "The learned potential PET-OMat, screening and relaxations of candidate slabs, 6 runs: from 2.4 min (at most 128 atoms, 1 face) to 11 min (at most 128 atoms, 13 faces) on 16 vCPUs, summing to 28 min.", "r²SCAN single point, 30 runs: from 12 s (41 atoms, 36 k-points) to 21 min (123 atoms, 42 k-points, cell with vacuum) on 16 vCPUs, summing to 3.0 h.", "r²SCAN single point (205 atoms, 28 k-points, cell with vacuum): 11 min on 32 vCPUs (Intel Xeon).", "r²SCAN relaxation in a fixed cell, 2 runs (3 k-points, cell with vacuum, 9 steps): 3.8 min (123 atoms) and 6.1 min (205 atoms) on 16 vCPUs (Intel Xeon).", "r²SCAN single point with band energies, 3 runs: from 16 s (41 atoms, 18 k-points, bands at 1 k-point) to 11 min (205 atoms, 6 k-points, bands at 17 k-points, cell with vacuum) on 16 vCPUs (Intel Xeon), summing to 12 min.", "HSE06 single point with band energies (41 atoms, 12 k-points, bands at 4 k-points): 1.9 min on 16 vCPUs (Intel Xeon).", "HSE06 single point (123 atoms, 2 k-points, cell with vacuum): 5.1 min on 16 vCPUs (Intel Xeon).", "Together these used 70 vCPU-hours.", "These runs were for 9 cuts of its faces together."]}}